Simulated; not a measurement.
{"formula": "Pb2Ti3O8", "space_group": "C2/m", "property": "doping limits", "method": {"name": "r²SCAN+rVV10 supercells of the charged native defects, at one k-point, corrected for their size, and set against HSE06's band edges", "program": "VASP 6.6.1, with our DFT code for the band edges and the permittivity, and pydefect 0.10.1 for the correction", "known_error": "Where two crystals' limits differed by 0.75 eV or more, the one with the lower value had reached the higher measured carrier density in 26 of 26 p-type pairs, mostly against three oxides, and 36 of 47 n-type ones, and in wide gaps the limits can be too hopeful by 0.7 eV or more."}, "notes": ["The limits are from vacancies of Pb, Ti and O; interstitial Pb, Ti and O; the antisites O on Ti, O on Pb, Ti on O, Ti on Pb, Pb on O and Pb on Ti. Net charges are in brackets, with any spin. With its electrons paired, each is taken at its usual charges, or, if it has none, at growing charges of both signs, up to one that is too great for it, and beyond 4 only as far as its ions' full charges lead. Unpaired electrons are tried where one of those states has a level for them. A listed state needn't be the defect's stable one anywhere in the gap, and at a high charge may include carriers that the host traps beside it. The supercell has 65 atoms, and its images lie 9.7 Å apart. There, at one mean-value k-point, away from Γ, VASP relaxed 118 defect structures with PBEsol, and then, with r²SCAN+rVV10, each defect's best at each charge that it held. A relaxation stops, often at its first step in the second functional, once it is predicted to gain under 4 meV more in the first or 8 meV in the second, and that gain is counted. One that runs out of steps may have up to 50 meV left. The size correction (after Kumagai and Oba) uses a static permittivity of 27 to 83 by axis.", "A limit is the Fermi level at which the first of these native defects costs nothing, and says nothing of whether a dopant dissolves or is shallow.", "The remaining notes are on the crystal's structure and ground state.", "The gap in r²SCAN+rVV10 is typically 20 to 30% too narrow, by our tests."], "values": {"host_band_gap_eV": 2.81, "p_type_limit_above_valence_band_eV": 0.45, "n_type_limit_below_conduction_band_eV": 0.55, "growth_for_these_limits": "the best for each doping"}, "structure": {"cell": {"a": 12.214, "b": 5.999, "c": 5.133, "beta": 109.71}, "sites": [["Pb", "4i", 0.2933, 0, 0.8368], ["Ti", "2a", 0, 0, 0], ["Ti", "4h", 0, 0.2591, 0.5], ["O", "4i", 0.0874, 0, 0.3974], ["O", "4i", 0.4022, 0, 0.5365], ["O", "8j", 0.0905, 0.2273, 0.8908]], "relaxed_in": "r²SCAN+rVV10", "starting_structure": "a calculated one, made by putting other elements into a structure from the Materials Project or the Crystallography Open Database and relaxing it with the learned potential PET-OMat"}, "ground_state": {"method": "r²SCAN+rVV10", "program": "our DFT code", "energy_above_hull_meV_per_atom": 39, "magnetic_order": "none"}, "notes_on_the_results": {"notes": ["Aligned by the mean electrostatic potential, HSE06's valence-band top lies 0.37 eV below r²SCAN+rVV10's, and its conduction-band bottom 0.57 eV above r²SCAN+rVV10's, whose gap is 1.87 eV with the supercell's settings. These values leave out spin–orbit coupling, which narrows the ground state's gap by 0.06 eV. HSE06 can make a gap this wide too narrow, and both limits too hopeful. In our tests the limits were up to 0.7 eV too hopeful in main-group oxides and nitrides, and the gaps fell shortest in salts, while those of titanates and a tantalate were about right. The chemical potentials are bounded by the crystal's competing phases, calculated in our DFT code with r²SCAN+rVV10 at 0 K, and by O₂ at 1000 K and 1 bar, with free energies from CODATA and the NIST-JANAF tables. Any lower form of its own formula is ignored. These energies put the crystal 39 meV per atom above its competing phases of other formulas, so it is taken as level with them, which narrows the chemical potentials' range or fixes them.", "p-type limit: 0.45 eV, counted from the valence-band top into the gap. With the Fermi level there, interstitial Ti (4+) costs nothing. This is with chemical potentials, counted from the elements at 0 K, of −1.75 eV for Pb, −7.96 eV for Ti and −1.10 eV for O, in equilibrium with O₂ gas at 1000 K and 1 bar, solid PbTiO₃ from the Materials Project and solid PbTi₃O₇ from the Materials Project.", "In that growth, with the Fermi level at the valence-band top, the formation energies, in the order in which the donors would pin it, are −1.79 eV for interstitial Ti (4+), −0.84 eV for Ti on Pb (2+), −0.58 eV for the O vacancy (2+), −1.61 eV for Ti on O (6+), 0.13 eV for Pb on O (4+), 0.14 eV for interstitial Pb (4+), 0.15 eV for interstitial Ti (3+, spin 1/2), 1.04 eV for Ti on O (5+, spin 1/2), 1.08 eV for interstitial Pb (2+), 1.64 eV for interstitial Pb (3+, spin 1/2), 2.26 eV for Ti on O (4+), 1.83 eV for Pb on O (3+, spin 1/2), 4.03 eV for O on Pb (4+, spin 1), 3.35 eV for Pb on O (2+), 5.15 eV for O on Ti (3+, spin 1/2), 6.31 eV for Ti on O (3+, spin 1/2), 4.43 eV for O on Pb (2+), 5.22 eV for O on Ti (2+), 3.59 eV for interstitial Pb (+, spin 1/2), 4.00 eV for O on Pb (+, spin 1/2), 8.83 eV for Ti on O (2+) and 6.05 eV for O on Ti (+, spin 1/2). Where a defect costs more at a greater charge, by these energies it never takes that charge with the Fermi level in the gap. Interstitial Ti (4+) has 6 O at 1.96 to 2.04 Å.", "n-type limit: 0.55 eV, counted from the conduction-band bottom into the gap. With the Fermi level there, the Ti vacancy (4−) costs nothing. This is with chemical potentials, counted from the elements at 0 K, of 0.00 eV for Pb, −4.47 eV for Ti and −2.85 eV for O, in equilibrium with elemental Pb, solid PbTiO₃ from the Materials Project and solid PbTi₃O₇ from the Materials Project.", "In that growth, with the Fermi level at the conduction-band bottom, the formation energies, in the order in which the acceptors would pin it, are −2.21 eV for the Ti vacancy (4−), −0.55 eV for the Pb vacancy (2−), −1.10 eV for O on Ti (6−), −0.17 eV for interstitial O (2−), 0.00 eV for O on Pb (4−), 0.08 eV for Pb on Ti (2−), 0.43 eV for O on Ti (5−, spin 1/2), 0.34 eV for the Ti vacancy (3−, spin 1/2), 1.58 eV for O on Ti (4−), 1.90 eV for O on Pb (3−, spin 1/2), 3.72 eV for O on Ti (3−, spin 1/2), 2.92 eV for Pb on O (2−), 3.74 eV for O on Pb (2−), 2.07 eV for interstitial O (−, spin 1/2), 2.10 eV for Pb on Ti (−, spin 1/2), 6.02 eV for O on Ti (2−), 3.58 eV for Pb on O (−, spin 1/2), 5.29 eV for O on Pb (−, spin 1/2) and 8.37 eV for O on Ti (−, spin 1/2). Around the Ti vacancy (4−), its 6 nearest O (at first 1.92 to 2.05 Å away) move about 0.35 Å outwards.", "O on Ti (4+) and O on Pb (3+) are left out, since each doesn't hold that charge here, and takes electrons from the valence band or from distant atoms. Ti on O (2−), Ti on O (−), Pb on O (4−) and Pb on O (3−) are left out, since each doesn't hold that charge here, and gives electrons to the conduction band or to distant atoms. Whether a defect holds a charge was tested only in PBEsol or r²SCAN, so a state that is left out might be held with the Fermi level between r²SCAN's band edge and HSE06's. The n-type limit lies beyond r²SCAN's own band edge, so such a state could pin the Fermi level sooner. A hole or an electron in a wide orbital that is made of a band's own states is taken to move with that band's edge from r²SCAN to HSE06. The formation energies above include that change, which is 0.57 eV for interstitial Pb (+, spin 1/2), 0.37 eV for O on Pb (4+, spin 1), 1.15 eV for Ti on O (2+), 0.57 eV for Ti on O (3+, spin 1/2) and 0.57 eV for Ti on O (5+, spin 1/2)."]}, "run_times": {"this_property": ["Our DFT code, r²SCAN single point, 2 runs (13 atoms): 8 s (60 k-points) and 14 s (240 k-points) on 4 vCPUs (Intel Xeon 6975P-C).", "Our DFT code, r²SCAN single point with band energies, 3 runs (13 atoms): from 10 s (60 k-points, bands at 10 k-points) to 32 s (60 k-points, bands at 116 k-points) on 4 vCPUs, summing to 56 s.", "Our DFT code, HSE06 single point (13 atoms, 60 k-points): 39 s on 16 vCPUs (AMD EPYC).", "Our DFT code, r²SCAN DFPT Γ-point phonons, permittivity and Born charges with their ground state (13 atoms, 84 k-points, further k-points of its own for the field's response): 1.9 min on 4 vCPUs (Intel Xeon Platinum 8488C).", "pydefect, finite-size charge corrections, 160 runs: 2 to 3 s each on 4 vCPUs, summing to 6.0 min.", "Its runs, timed or not, include those on the perfect crystal, and any on an element, but not those behind its hull of competing phases."]}}